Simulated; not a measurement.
{"formula": "RbPbMoF6", "space_group": "Imma", "property": "effective masses", "method": {"name": "r²SCAN+U without spin–orbit coupling or phonons, as the bare bands' conductivity masses, averaged over each edge's carriers at 300 K", "program": "The DFT code and BoltzTraP2 26.3.1"}, "notes": ["A carrier's mass is the harmonic mean over directions.", "The distance to the next band is the least at one k-point, among the states within 0.1 eV of the edge.", "A density-of-states mass is that of one band with both spins which would hold as many carriers.", "Spin–orbit coupling on its heavy atoms can change the masses markedly.", "The moments are held in their order, which a real crystal may have lost at 300 K. Another order, even of nearly the same energy, can halve or double a heavy mass.", "These masses can depend strongly on the U, and with the same U two codes differed by a quarter in one of our tests. Real carriers in such a crystal may hop as small polarons, which are left out.", "Coordinates of k are in the reciprocal axes of the conventional cell.", "The remaining notes are on the crystal's structure and ground state.", "The gap in r²SCAN+U may be too narrow, but a U on Mo or W can also open a gap in a crystal that is really a metal.", "r²SCAN+U can choose the wrong magnetic order, or give one to a crystal that really has none."], "caution": "Some of these results are doubtful; see the notes after them.", "values": {"electron_mass_mₑ": 0.86, "electron_masses_by_direction_mₑ": {"along a": 0.62, "along c": 0.98, "along b": 1.2}, "electron_density_of_states_mass_mₑ": 0.55, "effective_density_of_conduction_states_at_300_K_per_cm3": 1e+19, "conduction_bottom_at": "zone-boundary point k = (0, 0, 1)", "distance_to_the_next_conduction_band_of_its_spin_eV": 0.91, "distance_to_the_conduction_bottom_of_the_other_spin_eV": 0.15, "hole_mass_mₑ": 26, "hole_masses_by_direction_mₑ": {"along c": 22, "along b": 28, "along a": 29}, "hole_density_of_states_mass_mₑ": 8.3, "effective_density_of_valence_states_at_300_K_per_cm3": 6e+20, "valence_top_at": "Γ", "distance_to_the_next_valence_band_of_its_spin_eV": 0.0, "distance_to_the_valence_top_of_the_other_spin_eV": 1.24}, "structure": {"cell": {"a": 7.669, "b": 7.992, "c": 10.776}, "sites": [["Rb", "4e", 0, 0.25, 0.5943], ["Pb", "4a", 0, 0, 0], ["Mo", "4c", 0.25, 0.25, 0.25], ["F", "4e", 0, 0.25, 0.1755], ["F", "4e", 0, 0.25, 0.8762], ["F", "16j", 0.2148, 0.071, 0.3833]], "relaxed_in": "r²SCAN+U (U = 2.7 eV on Mo)", "starting_structure": "a calculated one from the Alexandria database"}, "ground_state": {"method": "r²SCAN+U", "program": "dft", "energy_above_hull_meV_per_atom": 31, "magnetic_order": "ferromagnetic", "kind_of_order_is_decided_in_this_method": false}, "notes_on_the_results": {"notes": ["HSE06 puts the valence top at zone-boundary point k = (0, 0, 1), so the holes' masses may differ from these.", "The remaining notes are on the crystal's structure and ground state.", "The magnetic order is undecided, since the lowest states are too close to rank with confidence.", "The gap depends on the order: in r²SCAN+U and on the same k-points, another state, with opposed spins and no net moment, has a gap that is 0.11 eV wider."], "on_the_method": {"known_error": "We have no test on magnets or on bands as narrow as its holes', whose masses depend strongly on the functional and the U, and whose real carriers often hop as small polarons."}}, "run_times": {"this_property": ["r²SCAN+U single point with band energies, 5 runs (18 atoms, 128 k-points, spin-polarised): from 22 s (bands at 197 k-points) to 1.9 min (bands at 320 k-points) on 16 vCPUs, summing to 3.5 min.", "BoltzTraP2, band interpolation and Boltzmann transport (18 atoms, 6 bands, 383 irreducible k-points): 4 s on 4 vCPUs (Intel Xeon).", "Together these used 56 vCPU-minutes."]}}